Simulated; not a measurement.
{"formula": "CaNi2O4", "space_group": "Cmcm", "property": "a calculation that gave no result", "of": {"calculation": "magnetocrystalline anisotropy", "settings": {"functional": "r2SCAN", "self-consistent": false}}, "method": {"name": "magnetocrystalline anisotropy, for the crystal as relaxed in r²SCAN+U (U = 2.4 eV on Ni)", "program": "dft"}, "notes": ["The remaining notes are on the crystal's structure and ground state.", "r²SCAN+U can choose the wrong magnetic order, or give one to a crystal that really has none."], "caution": "The crystal's structure or ground state is in some doubt; see the notes after the results.", "structure": {"cell": {"a": 3.029, "b": 9.644, "c": 9.538}, "sites": [["Ca", "4c", 0, 0.106, 0.25], ["Ni", "8f", 0, 0.3612, 0.0685], ["O", "4a", 0, 0, 0], ["O", "4c", 0, 0.4359, 0.25], ["O", "8f", 0, 0.2692, 0.6056]], "relaxed_in": "r²SCAN+U (U = 2.4 eV on Ni)", "starting_structure": "a calculated one from the Materials Project"}, "ground_state": {"method": "r²SCAN+U", "program": "dft", "energy_above_hull_meV_per_atom": 51, "magnetic_order": "ferromagnetic"}, "notes_on_the_results": {"notes": ["The anisotropy is not settled, since the spins' response to spin–orbit coupling could not be solved.", "The remaining notes are on the crystal's structure and ground state.", "Another structure of this formula, one from the Materials Project in space group Pnma, lies 41 meV per atom below the crystal.", "The crystal comes out as a metal with its U, which suits insulators: a U favours moments, and an order of charges or orbitals that would open a gap can be missed."]}, "run_times": {"this_calculation": ["r²SCAN single point with force-theorem magnetic anisotropy, stopped by an error (14 atoms, 324 k-points, spin-polarised): 35 s on 16 vCPUs (AMD EPYC)."]}}